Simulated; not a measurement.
{"material": "amorphous Zr₀.₉Ga₀.₁O₁.₉₅ on GaN", "family": "amorphous insulators on GaN and silicon carbide", "design": {"channel": "GaN", "host": "Zr", "guest": "Ga", "share": 0.1, "nitrogen": 0}, "what": "one periodic stack of amorphous Zr₀.₉Ga₀.₁O₁.₉₅ and GaN(0001), with two interfaces", "formula": "Ga124Zr33H18N120O81", "method": "Quenched from the melt with the learned potential PET-MAD, and partly relaxed in r²SCAN with the channel's inner planes held. The barriers use this stack's line-up, HSE06 edges for the channel, and dielectric-dependent PBE0 edges for the vibrating glass. The channel is two mirrored halves, whose backs are capped with hydrogen and face each other across a gap.", "check_against_measurements": {"summary": "Barriers for holes were compared with 18 photoemission values from three groups, mostly of simple oxides on GaN. A change of insulator within one group's values was 0.63 eV off, against 1.03 eV for predicting no change, but among the metal oxides alone it was hardly better than predicting no change. Barriers for electrons failed the same check (1.6 eV off, no better than no change), and oxynitrides, the interface's own dipole and the other properties are unchecked.", "properties": {"barrier for holes": {"bar": "missed, with an error in a change of 0.63 eV, where 0.5 was allowed and predicting no change gives 1.03", "least_change_taken_as_resolved": "0.65 eV"}}, "failed": {"barrier for electrons": "an error in a change of 1.63 eV, against a bar of 0.50 and 1.60 for predicting no change"}}, "known_limit": "Against 12 measured cases on GaN and SiC, ten of this method's conduction edges were within about 0.8 eV, as often high as low. MgO's was about 3 eV too low, and that of an oxide of Al and Ti 1.5 eV too high. So a change in the barrier for electrons between insulators was no better than predicting none.", "caveats": ["By our own rule, a cell is partly crystallised if its cations' strongest Bragg peak is over half a perfect crystal's. Glassy ones have 0.15 to 0.4 of it, and some lie between.", "The hybrid's gaps of these glasses can miss those of real films by about 2 eV either way. Silica's is 9.9 eV against a measured 8.9 (Afanas'ev and Stesmans, 2000), and MgO's barriers on GaN are 2.3 eV for holes and 0.1 for electrons, against a measured 1.2 and 2.8 (Supardan and colleagues, 2019)."], "against_photoemission": "This very pair wasn't compared. In the check's ZrO₂ on GaN, the insulator's conduction edge over the channel's valence edge is 0.32 eV below one group's measured value, and the barrier for holes is 0.75 eV above one group's measured value. This design may miss by another amount.", "quench_ps": 13.8, "partly_crystallised": false, "strongest_bragg_peak_of_the_cations": 0.399, "barriers_ev": {"electrons": 1.642, "holes": 0.851}, "r2scan_gap_at_one_k_point_ev": 2.365, "largest_force_left_ev_angstrom": 0.117, "structure_from_learned_potential": {"lattice_angstrom": [[9.567, 5.524, 0.0], [-9.567, 5.524, 0.0], [0.0, 0.0, 44.819]], "sites_fractional": [["Ga", 0.0067, 0.4975, 0.6257], ["Ga", 0.1688, 0.8286, 0.6259], ["Ga", 0.007, 0.9976, 0.6257], ["Ga", 0.1679, 0.3263, 0.6263], ["Ga", 0.3413, 0.6668, 0.6272], ["Ga", 0.3394, 0.1685, 0.6256], ["Ga", 0.5051, 0.5017, 0.6243], ["Ga", 0.6762, 0.8344, 0.6271], ["Ga", 0.504, 0.0004, 0.6268], ["Ga", 0.6718, 0.336, 0.6262], ["Ga", 0.8366, 0.6658, 0.6239], ["Ga", 0.836, 0.1663, 0.6258], ["N", 0.1731, 0.6629, 0.6117], ["N", 0.3367, 0.9999, 0.6125], ["N", 0.1714, 0.1641, 0.6113], ["N", 0.3337, 0.4963, 0.6126], ["N", 0.5079, 0.8348, 0.6125], ["N", 0.5051, 0.3344, 0.6113], ["N", 0.6707, 0.6681, 0.6108], ["N", 0.8401, 0.0011, 0.6126], ["N", 0.6696, 0.1678, 0.6124], ["N", 0.8396, 0.499, 0.6115], ["N", 0.0046, 0.8317, 0.6109], ["N", 0.0036, 0.3299, 0.6116], ["Ga", 0.1676, 0.666, 0.5683], ["Ga", 0.3338, 0.0, 0.5685], ["Ga", 0.1672, 0.1664, 0.5679], ["Ga", 0.3327, 0.4996, 0.5685], ["Ga", 0.5011, 0.8335, 0.5687], ["Ga", 0.5006, 0.3332, 0.5679], ["Ga", 0.6672, 0.6674, 0.5676], ["Ga", 0.8341, 0.9999, 0.5685], ["Ga", 0.6668, 0.1668, 0.5684], ["Ga", 0.8341, 0.4995, 0.568], ["Ga", 0.001, 0.8335, 0.5678], ["Ga", 0.0005, 0.3329, 0.5681], ["N", 0.0, 0.5, 0.5538], ["N", 0.1667, 0.8333, 0.5538], ["N", 0.0, 0.0, 0.5538], ["N", 0.1667, 0.3333, 0.5538], ["N", 0.3333, 0.6667, 0.5538], ["N", 0.3333, 0.1667, 0.5538], ["N", 0.5, 0.5, 0.5538], ["N", 0.6667, 0.8333, 0.5538], ["N", 0.5, 0.0, 0.5538], ["N", 0.6667, 0.3333, 0.5538], ["N", 0.8333, 0.6667, 0.5538], ["N", 0.8333, 0.1667, 0.5538], ["Ga", 0.0, 0.5, 0.5101], ["Ga", 0.1667, 0.8333, 0.5101], ["Ga", 0.0, 0.0, 0.5101], ["Ga", 0.1667, 0.3333, 0.5101], ["Ga", 0.3333, 0.6667, 0.5101], ["Ga", 0.3333, 0.1667, 0.5101], ["Ga", 0.5, 0.5, 0.5101], ["Ga", 0.6667, 0.8333, 0.5101], ["Ga", 0.5, 0.0, 0.5101], ["Ga", 0.6667, 0.3333, 0.5101], ["Ga", 0.8333, 0.6667, 0.5101], ["Ga", 0.8333, 0.1667, 0.5101], ["N", 0.1667, 0.6667, 0.4958], ["N", 0.3333, 1.0, 0.4958], ["N", 0.1667, 0.1667, 0.4958], ["N", 0.3333, 0.5, 0.4958], ["N", 0.5, 0.8333, 0.4958], ["N", 0.5, 0.3333, 0.4958], ["N", 0.6667, 0.6667, 0.4958], ["N", 0.8333, 1.0, 0.4958], ["N", 0.6667, 0.1667, 0.4958], ["N", 0.8333, 0.5, 0.4958], ["N", 0.0, 0.8333, 0.4958], ["N", 1.0, 0.3333, 0.4958], ["Ga", 0.1667, 0.6667, 0.4522], ["Ga", 0.3333, 1.0, 0.4522], ["Ga", 0.1667, 0.1667, 0.4522], ["Ga", 0.3333, 0.5, 0.4522], ["Ga", 0.5, 0.8333, 0.4522], ["Ga", 0.5, 0.3333, 0.4522], ["Ga", 0.6667, 0.6667, 0.4522], ["Ga", 0.8333, 1.0, 0.4522], ["Ga", 0.6667, 0.1667, 0.4522], ["Ga", 0.8333, 0.5, 0.4522], ["Ga", 0.0, 0.8333, 0.4522], ["Ga", 1.0, 0.3333, 0.4522], ["N", 0.0, 0.5, 0.4379], ["N", 0.1667, 0.8333, 0.4379], ["N", 0.0, 0.0, 0.4379], ["N", 0.1667, 0.3333, 0.4379], ["N", 0.3333, 0.6667, 0.4379], ["N", 0.3333, 0.1667, 0.4379], ["N", 0.5, 0.5, 0.4379], ["N", 0.6667, 0.8333, 0.4379], ["N", 0.5, 0.0, 0.4379], ["N", 0.6667, 0.3333, 0.4379], ["N", 0.8333, 0.6667, 0.4379], ["N", 0.8333, 0.1667, 0.4379], ["Ga", 0.0, 0.5, 0.3942], ["Ga", 0.1667, 0.8333, 0.3942], ["Ga", 0.0, 0.0, 0.3942], ["Ga", 0.1667, 0.3333, 0.3942], ["Ga", 0.3333, 0.6667, 0.3942], ["Ga", 0.3333, 0.1667, 0.3942], ["Ga", 0.5, 0.5, 0.3942], ["Ga", 0.6667, 0.8333, 0.3942], ["Ga", 0.5, 0.0, 0.3942], ["Ga", 0.6667, 0.3333, 0.3942], ["Ga", 0.8333, 0.6667, 0.3942], ["Ga", 0.8333, 0.1667, 0.3942], ["N", 0.1667, 0.6667, 0.3799], ["N", 0.3333, 1.0, 0.3799], ["N", 0.1667, 0.1667, 0.3799], ["N", 0.3333, 0.5, 0.3799], ["N", 0.5, 0.8333, 0.3799], ["N", 0.5, 0.3333, 0.3799], ["N", 0.6667, 0.6667, 0.3799], ["N", 0.8333, 1.0, 0.3799], ["N", 0.6667, 0.1667, 0.3799], ["N", 0.8333, 0.5, 0.3799], ["N", 0.0, 0.8333, 0.3799], ["N", 1.0, 0.3333, 0.3799], ["H", 0.3333, 1.0, 0.3572], ["H", 0.1667, 0.1667, 0.3572], ["H", 0.3333, 0.5, 0.3572], ["H", 0.5, 0.8333, 0.3572], ["H", 0.6667, 0.6667, 0.3572], ["H", 0.6667, 0.1667, 0.3572], ["H", 0.8333, 0.5, 0.3572], ["H", 0.0, 0.8333, 0.3572], ["H", 1.0, 0.3333, 0.3572], ["Ga", 0.9957, 0.5007, 0.0009], ["Ga", 0.1658, 0.8283, 0.997], ["Ga", 0.9968, 0.9966, 0.0009], ["Ga", 0.1683, 0.3339, 0.0049], ["Ga", 0.3335, 0.6722, 0.9978], ["Ga", 0.326, 0.1601, 0.999], ["Ga", 0.4937, 0.495, 0.0025], ["Ga", 0.6612, 0.8315, 0.001], ["Ga", 0.4997, 0.0039, 0.001], ["Ga", 0.6658, 0.3332, 0.0009], ["Ga", 0.8301, 0.6618, 0.9998], ["Ga", 0.8313, 0.1604, 0.9994], ["N", 0.1646, 0.6651, 0.0134], ["N", 0.3283, 0.9954, 0.0137], ["N", 0.164, 0.1625, 0.0153], ["N", 0.333, 0.5071, 0.0155], ["N", 0.4978, 0.8355, 0.0146], ["N", 0.4938, 0.3261, 0.0143], ["N", 0.6643, 0.665, 0.0143], ["N", 0.8302, 0.9959, 0.0145], ["N", 0.6695, 0.1675, 0.0144], ["N", 0.8308, 0.4986, 0.0153], ["N", 0.9991, 0.8287, 0.0132], ["N", 0.9953, 0.3315, 0.0141], ["Ga", 0.1672, 0.6672, 0.0573], ["Ga", 0.3321, 0.999, 0.0574], ["Ga", 0.1668, 0.1653, 0.0586], ["Ga", 0.3341, 0.5026, 0.0586], ["Ga", 0.4994, 0.8333, 0.0579], ["Ga", 0.4989, 0.3317, 0.058], ["Ga", 0.6671, 0.6669, 0.0579], ["Ga", 0.833, 0.9997, 0.0581], ["Ga", 0.6674, 0.1668, 0.058], ["Ga", 0.8331, 0.5, 0.0584], ["Ga", 0.0005, 0.8322, 0.0572], ["Ga", 0.9983, 0.333, 0.0581], ["N", 0.0, 0.5, 0.0722], ["N", 0.1667, 0.8333, 0.0722], ["N", 0.0, 0.0, 0.0722], ["N", 0.1667, 0.3333, 0.0722], ["N", 0.3333, 0.6667, 0.0722], ["N", 0.3333, 0.1667, 0.0722], ["N", 0.5, 0.5, 0.0722], ["N", 0.6667, 0.8333, 0.0722], ["N", 0.5, 0.0, 0.0722], ["N", 0.6667, 0.3333, 0.0722], ["N", 0.8333, 0.6667, 0.0722], ["N", 0.8333, 0.1667, 0.0722], ["Ga", 0.0, 0.5, 0.1159], ["Ga", 0.1667, 0.8333, 0.1159], ["Ga", 0.0, 0.0, 0.1159], ["Ga", 0.1667, 0.3333, 0.1159], ["Ga", 0.3333, 0.6667, 0.1159], ["Ga", 0.3333, 0.1667, 0.1159], ["Ga", 0.5, 0.5, 0.1159], ["Ga", 0.6667, 0.8333, 0.1159], ["Ga", 0.5, 0.0, 0.1159], ["Ga", 0.6667, 0.3333, 0.1159], ["Ga", 0.8333, 0.6667, 0.1159], ["Ga", 0.8333, 0.1667, 0.1159], ["N", 0.1667, 0.6667, 0.1302], ["N", 0.3333, 1.0, 0.1302], ["N", 0.1667, 0.1667, 0.1302], ["N", 0.3333, 0.5, 0.1302], ["N", 0.5, 0.8333, 0.1302], ["N", 0.5, 0.3333, 0.1302], ["N", 0.6667, 0.6667, 0.1302], ["N", 0.8333, 1.0, 0.1302], ["N", 0.6667, 0.1667, 0.1302], ["N", 0.8333, 0.5, 0.1302], ["N", 0.0, 0.8333, 0.1302], ["N", 1.0, 0.3333, 0.1302], ["Ga", 0.1667, 0.6667, 0.1738], ["Ga", 0.3333, 1.0, 0.1738], ["Ga", 0.1667, 0.1667, 0.1738], ["Ga", 0.3333, 0.5, 0.1738], ["Ga", 0.5, 0.8333, 0.1738], ["Ga", 0.5, 0.3333, 0.1738], ["Ga", 0.6667, 0.6667, 0.1738], ["Ga", 0.8333, 1.0, 0.1738], ["Ga", 0.6667, 0.1667, 0.1738], ["Ga", 0.8333, 0.5, 0.1738], ["Ga", 0.0, 0.8333, 0.1738], ["Ga", 1.0, 0.3333, 0.1738], ["N", 0.0, 0.5, 0.1881], ["N", 0.1667, 0.8333, 0.1881], ["N", 0.0, 0.0, 0.1881], ["N", 0.1667, 0.3333, 0.1881], ["N", 0.3333, 0.6667, 0.1881], ["N", 0.3333, 0.1667, 0.1881], ["N", 0.5, 0.5, 0.1881], ["N", 0.6667, 0.8333, 0.1881], ["N", 0.5, 0.0, 0.1881], ["N", 0.6667, 0.3333, 0.1881], ["N", 0.8333, 0.6667, 0.1881], ["N", 0.8333, 0.1667, 0.1881], ["Ga", 0.0, 0.5, 0.2318], ["Ga", 0.1667, 0.8333, 0.2318], ["Ga", 0.0, 0.0, 0.2318], ["Ga", 0.1667, 0.3333, 0.2318], ["Ga", 0.3333, 0.6667, 0.2318], ["Ga", 0.3333, 0.1667, 0.2318], ["Ga", 0.5, 0.5, 0.2318], ["Ga", 0.6667, 0.8333, 0.2318], ["Ga", 0.5, 0.0, 0.2318], ["Ga", 0.6667, 0.3333, 0.2318], ["Ga", 0.8333, 0.6667, 0.2318], ["Ga", 0.8333, 0.1667, 0.2318], ["N", 0.1667, 0.6667, 0.2461], ["N", 0.3333, 1.0, 0.2461], ["N", 0.1667, 0.1667, 0.2461], ["N", 0.3333, 0.5, 0.2461], ["N", 0.5, 0.8333, 0.2461], ["N", 0.5, 0.3333, 0.2461], ["N", 0.6667, 0.6667, 0.2461], ["N", 0.8333, 1.0, 0.2461], ["N", 0.6667, 0.1667, 0.2461], ["N", 0.8333, 0.5, 0.2461], ["N", 0.0, 0.8333, 0.2461], ["N", 1.0, 0.3333, 0.2461], ["H", 0.3333, 1.0, 0.2688], ["H", 0.1667, 0.1667, 0.2688], ["H", 0.3333, 0.5, 0.2688], ["H", 0.5, 0.8333, 0.2688], ["H", 0.6667, 0.6667, 0.2688], ["H", 0.6667, 0.1667, 0.2688], ["H", 0.8333, 0.5, 0.2688], ["H", 0.0, 0.8333, 0.2688], ["H", 1.0, 0.3333, 0.2688], ["O", 0.3071, 0.1354, 0.9571], ["O", 0.0132, 0.7903, 0.8266], ["O", 0.5386, 0.8583, 0.7125], ["Zr", 0.3473, 0.7119, 0.8457], ["Ga", 0.4633, 0.0264, 0.8631], ["Zr", 0.512, 0.4723, 0.8778], ["O", 0.3136, 0.5034, 0.826], ["O", 0.3605, 0.2358, 0.7244], ["Zr", 0.5154, 0.3693, 0.6922], ["O", 0.855, 0.145, 0.7246], ["O", 0.5346, 0.1947, 0.8452], ["O", 0.4458, 0.7661, 0.8038], ["Zr", 0.6812, 0.5765, 0.756], ["Zr", 0.512, 0.1998, 0.9306], ["O", 0.5294, 0.6715, 0.8561], ["O", 0.4569, 0.9223, 0.7636], ["O", 0.6732, 0.3626, 0.6675], ["Zr", 0.7017, 0.8776, 0.8678], ["O", 0.3758, 0.1281, 0.7892], ["O", 0.6433, 0.8248, 0.9593], ["O", 0.7392, 0.4246, 0.7794], ["O", 0.7959, 0.8146, 0.911], ["O", 0.1623, 0.8263, 0.9545], ["O", 0.1806, 0.0985, 0.8439], ["Zr", 0.1095, 0.1974, 0.8673], ["O", 0.6844, 0.4565, 0.7202], ["O", 0.6838, 0.9668, 0.9086], ["Ga", 0.9306, 0.7858, 0.8882], ["Zr", 0.6657, 0.0531, 0.6995], ["Zr", 0.2881, 0.7222, 0.7697], ["O", 0.5173, 0.518, 0.6658], ["O", 0.0307, 0.9873, 0.6668], ["O", 0.8812, 0.4919, 0.8341], ["Zr", 0.0134, 0.3413, 0.9407], ["O", 0.1747, 0.3401, 0.9647], ["O", 0.3694, 0.7773, 0.8996], ["Zr", 0.3128, 0.3968, 0.929], ["Zr", 0.3199, 0.8211, 0.693], ["Zr", 0.9923, 0.3056, 0.6948], ["O", 0.1315, 0.2719, 0.7235], ["O", 0.4545, 0.0316, 0.9043], ["O", 0.9968, 0.9849, 0.9599], ["Zr", 0.8077, 0.4774, 0.9262], ["O", 0.1686, 0.6142, 0.8153], ["Ga", 0.1462, 0.9766, 0.9412], ["O", 0.0254, 0.9984, 0.7242], ["O", 0.1653, 0.6145, 0.8731], ["O", 0.3032, 0.8966, 0.8421], ["O", 0.3426, 0.726, 0.9578], ["O", 0.0231, 0.9863, 0.7909], ["O", 0.3498, 0.2027, 0.667], ["O", 0.9847, 0.4984, 0.9586], ["O", 0.8285, 0.1664, 0.668], ["Zr", 0.1749, 0.1434, 0.6946], ["O", 0.926, 0.386, 0.905], ["O", 0.7639, 0.9462, 0.8258], ["O", 0.4767, 0.5857, 0.9116], ["Zr", 0.6243, 0.9585, 0.7961], ["O", 0.0092, 0.483, 0.7741], ["O", 0.549, 0.925, 0.8507], ["O", 0.6219, 0.1714, 0.7275], ["O", 0.1747, 0.8008, 0.6656], ["O", 0.9799, 0.6571, 0.9034], ["Zr", 0.8917, 0.0208, 0.924], ["O", 0.3085, 0.9722, 0.7171], ["Zr", 0.6467, 0.6559, 0.9385], ["Zr", 0.1853, 0.6735, 0.9199], ["Zr", 0.8632, 0.5209, 0.6922], ["Zr", 0.8956, 0.8212, 0.6978], ["O", 0.2806, 0.5235, 0.7671], ["O", 0.8662, 0.697, 0.7769], ["O", 0.171, 0.8081, 0.7814], ["O", 0.5486, 0.4452, 0.8347], ["O", 0.0429, 0.3197, 0.8437], ["Zr", 0.4322, 0.0786, 0.7486], ["Zr", 0.3217, 0.3748, 0.752], ["O", 0.6916, 0.5518, 0.904], ["O", 0.3782, 0.684, 0.6682], ["O", 0.4737, 0.5144, 0.7216], ["O", 0.5172, 0.0381, 0.9602], ["Zr", 0.8168, 0.3029, 0.7603], ["O", 0.8457, 0.6667, 0.6648], ["O", 0.6714, 0.3088, 0.9043], ["O", 0.0699, 0.9622, 0.904], ["O", 0.6462, 0.1577, 0.7896], ["O", 0.436, 0.3179, 0.9126], ["O", 0.1973, 0.5011, 0.9229], ["O", 0.7068, 0.8314, 0.6686], ["O", 0.7703, 0.9546, 0.7703], ["Zr", 0.5064, 0.8898, 0.9322], ["O", 0.8184, 0.7778, 0.8559], ["O", 0.9048, 0.0501, 0.8778], ["O", 0.2493, 0.6884, 0.7263], ["O", 0.929, 0.2336, 0.7827], ["O", 0.1372, 0.2836, 0.6674], ["Zr", 0.1943, 0.964, 0.815], ["O", 0.4947, 0.4158, 0.7767], ["Zr", 0.1261, 0.4085, 0.7992], ["Zr", 0.8497, 0.8273, 0.8094], ["Zr", 0.9787, 0.6219, 0.7984], ["O", 0.8607, 0.1524, 0.9575], ["O", 0.948, 0.6934, 0.7165], ["Zr", 0.5414, 0.6908, 0.6943], ["O", 0.7963, 0.6259, 0.9592], ["O", 0.171, 0.2578, 0.782], ["O", 0.9941, 0.4678, 0.6672], ["O", 0.669, 0.3378, 0.9601], ["O", 0.2923, 0.3682, 0.8808], ["O", 0.9084, 0.3996, 0.7202], ["O", 0.643, 0.6807, 0.7929], ["Ga", 0.4961, 0.5705, 0.8167], ["Zr", 0.9766, 0.096, 0.7601], ["O", 0.4773, 0.491, 0.9619], ["Zr", 0.9879, 0.4528, 0.8626], ["Zr", 0.5611, 0.2915, 0.8078], ["O", 0.5102, 0.0008, 0.6682], ["O", 0.0769, 0.2184, 0.9152], ["O", 0.7187, 0.7334, 0.7228]]}, "structure_after_r2scan": {"lattice_angstrom": [[9.567, 5.524, 0.0], [-9.567, 5.524, 0.0], [0.0, 0.0, 44.819]], "sites_fractional": [["Ga", 0.0055, 0.4986, 0.6258], ["Ga", 0.1678, 0.8296, 0.6256], ["Ga", 0.0066, 0.9987, 0.6258], ["Ga", 0.1661, 0.3267, 0.6262], ["Ga", 0.3399, 0.6677, 0.6272], ["Ga", 0.3386, 0.17, 0.6258], ["Ga", 0.5042, 0.5029, 0.6246], ["Ga", 0.6753, 0.8357, 0.6272], ["Ga", 0.503, 0.0013, 0.6267], ["Ga", 0.6707, 0.3371, 0.6264], ["Ga", 0.8361, 0.667, 0.6243], ["Ga", 0.8343, 0.1672, 0.6254], ["N", 0.1722, 0.6636, 0.6116], ["N", 0.336, 0.0011, 0.6124], ["N", 0.1708, 0.165, 0.6112], ["N", 0.3327, 0.4971, 0.6127], ["N", 0.5072, 0.8355, 0.6124], ["N", 0.5045, 0.336, 0.6114], ["N", 0.6702, 0.6691, 0.611], ["N", 0.8396, 0.0021, 0.6124], ["N", 0.6681, 0.1691, 0.6121], ["N", 0.8387, 0.5003, 0.6115], ["N", 0.0036, 0.8326, 0.6109], ["N", 0.0024, 0.3311, 0.6115], ["Ga", 0.1675, 0.666, 0.5683], ["Ga", 0.3338, 0.0003, 0.5686], ["Ga", 0.1672, 0.1665, 0.568], ["Ga", 0.3326, 0.4997, 0.5686], ["Ga", 0.5011, 0.8337, 0.5688], ["Ga", 0.5007, 0.3335, 0.568], ["Ga", 0.6672, 0.6675, 0.5678], ["Ga", 0.834, 1.0, 0.5685], ["Ga", 0.6665, 0.1671, 0.5684], ["Ga", 0.834, 0.4998, 0.5682], ["Ga", 0.0008, 0.8335, 0.5678], ["Ga", 0.0005, 0.3332, 0.5681], ["N", 0.0, 0.5, 0.5538], ["N", 0.1667, 0.8333, 0.5538], ["N", 0.0, 0.0, 0.5538], ["N", 0.1667, 0.3333, 0.5538], ["N", 0.3333, 0.6667, 0.5538], ["N", 0.3333, 0.1667, 0.5538], ["N", 0.5, 0.5, 0.5538], ["N", 0.6667, 0.8333, 0.5538], ["N", 0.5, 0.0, 0.5538], ["N", 0.6667, 0.3333, 0.5538], ["N", 0.8333, 0.6667, 0.5538], ["N", 0.8333, 0.1667, 0.5538], ["Ga", 0.0, 0.5, 0.5101], ["Ga", 0.1667, 0.8333, 0.5101], ["Ga", 0.0, 0.0, 0.5101], ["Ga", 0.1667, 0.3333, 0.5101], ["Ga", 0.3333, 0.6667, 0.5101], ["Ga", 0.3333, 0.1667, 0.5101], ["Ga", 0.5, 0.5, 0.5101], ["Ga", 0.6667, 0.8333, 0.5101], ["Ga", 0.5, 0.0, 0.5101], ["Ga", 0.6667, 0.3333, 0.5101], ["Ga", 0.8333, 0.6667, 0.5101], ["Ga", 0.8333, 0.1667, 0.5101], ["N", 0.1667, 0.6667, 0.4958], ["N", 0.3333, 1.0, 0.4958], ["N", 0.1667, 0.1667, 0.4958], ["N", 0.3333, 0.5, 0.4958], ["N", 0.5, 0.8333, 0.4958], ["N", 0.5, 0.3333, 0.4958], ["N", 0.6667, 0.6667, 0.4958], ["N", 0.8333, 1.0, 0.4958], ["N", 0.6667, 0.1667, 0.4958], ["N", 0.8333, 0.5, 0.4958], ["N", 0.0, 0.8333, 0.4958], ["N", 1.0, 0.3333, 0.4958], ["Ga", 0.1667, 0.6667, 0.4522], ["Ga", 0.3333, 1.0, 0.4522], ["Ga", 0.1667, 0.1667, 0.4522], ["Ga", 0.3333, 0.5, 0.4522], ["Ga", 0.5, 0.8333, 0.4522], ["Ga", 0.5, 0.3333, 0.4522], ["Ga", 0.6667, 0.6667, 0.4522], ["Ga", 0.8333, 1.0, 0.4522], ["Ga", 0.6667, 0.1667, 0.4522], ["Ga", 0.8333, 0.5, 0.4522], ["Ga", 0.0, 0.8333, 0.4522], ["Ga", 1.0, 0.3333, 0.4522], ["N", 0.0, 0.5, 0.4379], ["N", 0.1667, 0.8333, 0.4379], ["N", 0.0, 0.0, 0.4379], ["N", 0.1667, 0.3333, 0.4379], ["N", 0.3333, 0.6667, 0.4379], ["N", 0.3333, 0.1667, 0.4379], ["N", 0.5, 0.5, 0.4379], ["N", 0.6667, 0.8333, 0.4379], ["N", 0.5, 0.0, 0.4379], ["N", 0.6667, 0.3333, 0.4379], ["N", 0.8333, 0.6667, 0.4379], ["N", 0.8333, 0.1667, 0.4379], ["Ga", 0.0, 0.5, 0.3942], ["Ga", 0.1667, 0.8333, 0.3942], ["Ga", 0.0, 0.0, 0.3942], ["Ga", 0.1667, 0.3333, 0.3942], ["Ga", 0.3333, 0.6667, 0.3942], ["Ga", 0.3333, 0.1667, 0.3942], ["Ga", 0.5, 0.5, 0.3942], ["Ga", 0.6667, 0.8333, 0.3942], ["Ga", 0.5, 0.0, 0.3942], ["Ga", 0.6667, 0.3333, 0.3942], ["Ga", 0.8333, 0.6667, 0.3942], ["Ga", 0.8333, 0.1667, 0.3942], ["N", 0.1667, 0.6667, 0.3799], ["N", 0.3333, 1.0, 0.3799], ["N", 0.1667, 0.1667, 0.3799], ["N", 0.3333, 0.5, 0.3799], ["N", 0.5, 0.8333, 0.3799], ["N", 0.5, 0.3333, 0.3799], ["N", 0.6667, 0.6667, 0.3799], ["N", 0.8333, 1.0, 0.3799], ["N", 0.6667, 0.1667, 0.3799], ["N", 0.8333, 0.5, 0.3799], ["N", 0.0, 0.8333, 0.3799], ["N", 1.0, 0.3333, 0.3799], ["H", 0.3333, 1.0, 0.3572], ["H", 0.1667, 0.1667, 0.3572], ["H", 0.3333, 0.5, 0.3572], ["H", 0.5, 0.8333, 0.3572], ["H", 0.6667, 0.6667, 0.3572], ["H", 0.6667, 0.1667, 0.3572], ["H", 0.8333, 0.5, 0.3572], ["H", 0.0, 0.8333, 0.3572], ["H", 1.0, 0.3333, 0.3572], ["Ga", 0.9944, 0.5028, 0.0008], ["Ga", 0.1646, 0.8301, 0.9966], ["Ga", 0.9953, 0.9984, 0.0006], ["Ga", 0.1671, 0.336, 0.0046], ["Ga", 0.3324, 0.6744, 0.9977], ["Ga", 0.3246, 0.1614, 0.9987], ["Ga", 0.4924, 0.4966, 0.0023], ["Ga", 0.6601, 0.8339, 0.0007], ["Ga", 0.4987, 0.006, 0.0006], ["Ga", 0.6643, 0.3348, 0.0006], ["Ga", 0.8287, 0.6637, 0.9996], ["Ga", 0.8302, 0.1624, 0.9993], ["N", 0.1635, 0.6671, 0.0134], ["N", 0.3271, 0.9969, 0.0136], ["N", 0.1627, 0.1645, 0.015], ["N", 0.332, 0.5087, 0.0154], ["N", 0.4969, 0.8377, 0.0145], ["N", 0.4925, 0.3277, 0.0141], ["N", 0.6631, 0.667, 0.0142], ["N", 0.8294, 0.998, 0.0144], ["N", 0.6687, 0.1695, 0.0143], ["N", 0.8292, 0.5004, 0.0152], ["N", 0.9982, 0.8307, 0.013], ["N", 0.9942, 0.3333, 0.0141], ["Ga", 0.167, 0.6675, 0.0572], ["Ga", 0.3319, 0.9991, 0.0573], ["Ga", 0.1667, 0.1656, 0.0583], ["Ga", 0.3339, 0.5028, 0.0584], ["Ga", 0.4992, 0.8336, 0.0578], ["Ga", 0.4986, 0.3318, 0.0578], ["Ga", 0.6669, 0.6672, 0.0578], ["Ga", 0.8329, 0.9999, 0.058], ["Ga", 0.6673, 0.167, 0.0578], ["Ga", 0.8328, 0.5003, 0.0582], ["Ga", 0.0004, 0.8325, 0.057], ["Ga", 0.9981, 0.3333, 0.0579], ["N", 0.0, 0.5, 0.0722], ["N", 0.1667, 0.8333, 0.0722], ["N", 0.0, 0.0, 0.0722], ["N", 0.1667, 0.3333, 0.0722], ["N", 0.3333, 0.6667, 0.0722], ["N", 0.3333, 0.1667, 0.0722], ["N", 0.5, 0.5, 0.0722], ["N", 0.6667, 0.8333, 0.0722], ["N", 0.5, 0.0, 0.0722], ["N", 0.6667, 0.3333, 0.0722], ["N", 0.8333, 0.6667, 0.0722], ["N", 0.8333, 0.1667, 0.0722], ["Ga", 0.0, 0.5, 0.1159], ["Ga", 0.1667, 0.8333, 0.1159], ["Ga", 0.0, 0.0, 0.1159], ["Ga", 0.1667, 0.3333, 0.1159], ["Ga", 0.3333, 0.6667, 0.1159], ["Ga", 0.3333, 0.1667, 0.1159], ["Ga", 0.5, 0.5, 0.1159], ["Ga", 0.6667, 0.8333, 0.1159], ["Ga", 0.5, 0.0, 0.1159], ["Ga", 0.6667, 0.3333, 0.1159], ["Ga", 0.8333, 0.6667, 0.1159], ["Ga", 0.8333, 0.1667, 0.1159], ["N", 0.1667, 0.6667, 0.1302], ["N", 0.3333, 1.0, 0.1302], ["N", 0.1667, 0.1667, 0.1302], ["N", 0.3333, 0.5, 0.1302], ["N", 0.5, 0.8333, 0.1302], ["N", 0.5, 0.3333, 0.1302], ["N", 0.6667, 0.6667, 0.1302], ["N", 0.8333, 1.0, 0.1302], ["N", 0.6667, 0.1667, 0.1302], ["N", 0.8333, 0.5, 0.1302], ["N", 0.0, 0.8333, 0.1302], ["N", 1.0, 0.3333, 0.1302], ["Ga", 0.1667, 0.6667, 0.1738], ["Ga", 0.3333, 1.0, 0.1738], ["Ga", 0.1667, 0.1667, 0.1738], ["Ga", 0.3333, 0.5, 0.1738], ["Ga", 0.5, 0.8333, 0.1738], ["Ga", 0.5, 0.3333, 0.1738], ["Ga", 0.6667, 0.6667, 0.1738], ["Ga", 0.8333, 1.0, 0.1738], ["Ga", 0.6667, 0.1667, 0.1738], ["Ga", 0.8333, 0.5, 0.1738], ["Ga", 0.0, 0.8333, 0.1738], ["Ga", 1.0, 0.3333, 0.1738], ["N", 0.0, 0.5, 0.1881], ["N", 0.1667, 0.8333, 0.1881], ["N", 0.0, 0.0, 0.1881], ["N", 0.1667, 0.3333, 0.1881], ["N", 0.3333, 0.6667, 0.1881], ["N", 0.3333, 0.1667, 0.1881], ["N", 0.5, 0.5, 0.1881], ["N", 0.6667, 0.8333, 0.1881], ["N", 0.5, 0.0, 0.1881], ["N", 0.6667, 0.3333, 0.1881], ["N", 0.8333, 0.6667, 0.1881], ["N", 0.8333, 0.1667, 0.1881], ["Ga", 0.0, 0.5, 0.2318], ["Ga", 0.1667, 0.8333, 0.2318], ["Ga", 0.0, 0.0, 0.2318], ["Ga", 0.1667, 0.3333, 0.2318], ["Ga", 0.3333, 0.6667, 0.2318], ["Ga", 0.3333, 0.1667, 0.2318], ["Ga", 0.5, 0.5, 0.2318], ["Ga", 0.6667, 0.8333, 0.2318], ["Ga", 0.5, 0.0, 0.2318], ["Ga", 0.6667, 0.3333, 0.2318], ["Ga", 0.8333, 0.6667, 0.2318], ["Ga", 0.8333, 0.1667, 0.2318], ["N", 0.1667, 0.6667, 0.2461], ["N", 0.3333, 1.0, 0.2461], ["N", 0.1667, 0.1667, 0.2461], ["N", 0.3333, 0.5, 0.2461], ["N", 0.5, 0.8333, 0.2461], ["N", 0.5, 0.3333, 0.2461], ["N", 0.6667, 0.6667, 0.2461], ["N", 0.8333, 1.0, 0.2461], ["N", 0.6667, 0.1667, 0.2461], ["N", 0.8333, 0.5, 0.2461], ["N", 0.0, 0.8333, 0.2461], ["N", 1.0, 0.3333, 0.2461], ["H", 0.3333, 1.0, 0.2688], ["H", 0.1667, 0.1667, 0.2688], ["H", 0.3333, 0.5, 0.2688], ["H", 0.5, 0.8333, 0.2688], ["H", 0.6667, 0.6667, 0.2688], ["H", 0.6667, 0.1667, 0.2688], ["H", 0.8333, 0.5, 0.2688], ["H", 0.0, 0.8333, 0.2688], ["H", 1.0, 0.3333, 0.2688], ["O", 0.303, 0.1369, 0.9569], ["O", 0.0099, 0.8032, 0.8275], ["O", 0.5323, 0.8589, 0.7126], ["Zr", 0.3437, 0.7097, 0.8447], ["Ga", 0.4534, 0.0234, 0.8635], ["Zr", 0.5071, 0.4832, 0.8776], ["O", 0.3069, 0.5074, 0.8247], ["O", 0.3598, 0.243, 0.725], ["Zr", 0.514, 0.3735, 0.6925], ["O", 0.8531, 0.1349, 0.7217], ["O", 0.5262, 0.1916, 0.8454], ["O", 0.4404, 0.7703, 0.8027], ["Zr", 0.673, 0.5795, 0.7569], ["Zr", 0.5066, 0.2051, 0.9302], ["O", 0.5215, 0.6728, 0.8558], ["O", 0.4506, 0.931, 0.7633], ["O", 0.6705, 0.3664, 0.6675], ["Zr", 0.6957, 0.8805, 0.8677], ["O", 0.369, 0.1349, 0.7885], ["O", 0.6429, 0.8312, 0.9592], ["O", 0.7105, 0.4183, 0.7782], ["O", 0.7919, 0.8191, 0.9107], ["O", 0.1575, 0.8284, 0.9541], ["O", 0.1782, 0.1114, 0.8433], ["Zr", 0.1043, 0.2066, 0.867], ["O", 0.6828, 0.463, 0.7201], ["O", 0.6782, 0.9698, 0.9083], ["Ga", 0.9257, 0.7908, 0.8877], ["Zr", 0.6635, 0.0527, 0.6993], ["Zr", 0.2836, 0.7313, 0.7696], ["O", 0.5157, 0.5216, 0.6659], ["O", 0.0303, 0.9888, 0.6668], ["O", 0.8784, 0.5009, 0.8342], ["Zr", 0.0098, 0.3457, 0.9405], ["O", 0.1729, 0.3478, 0.9645], ["O", 0.3611, 0.7831, 0.8998], ["Zr", 0.311, 0.4057, 0.9289], ["Zr", 0.3176, 0.8259, 0.6926], ["Zr", 0.9867, 0.3033, 0.694], ["O", 0.1285, 0.274, 0.7226], ["O", 0.4492, 0.0358, 0.9045], ["O", 0.9933, 0.989, 0.9594], ["Zr", 0.8024, 0.4816, 0.9263], ["O", 0.1666, 0.6219, 0.8135], ["Ga", 0.1416, 0.9792, 0.9408], ["O", 0.0242, 0.0011, 0.7242], ["O", 0.1593, 0.6151, 0.8719], ["O", 0.2956, 0.9018, 0.8413], ["O", 0.3404, 0.7297, 0.958], ["O", 0.0151, 0.9902, 0.7904], ["O", 0.3487, 0.207, 0.6669], ["O", 0.9807, 0.502, 0.9588], ["O", 0.8218, 0.1688, 0.6669], ["Zr", 0.1734, 0.1438, 0.6948], ["O", 0.9207, 0.3914, 0.9055], ["O", 0.7584, 0.9518, 0.826], ["O", 0.4732, 0.5964, 0.9121], ["Zr", 0.6175, 0.9633, 0.7961], ["O", 0.9905, 0.4887, 0.7746], ["O", 0.5384, 0.9221, 0.8506], ["O", 0.6184, 0.1727, 0.7274], ["O", 0.1716, 0.8014, 0.6651], ["O", 0.9739, 0.6606, 0.9027], ["Zr", 0.8868, 0.0252, 0.9237], ["O", 0.3061, 0.9829, 0.7151], ["Zr", 0.6438, 0.6612, 0.9386], ["Zr", 0.1782, 0.6772, 0.9194], ["Zr", 0.8619, 0.5233, 0.6926], ["Zr", 0.895, 0.8238, 0.6982], ["O", 0.2652, 0.5269, 0.7656], ["O", 0.8591, 0.6967, 0.7776], ["O", 0.1667, 0.8191, 0.7814], ["O", 0.542, 0.4459, 0.8352], ["O", 0.0352, 0.3253, 0.8429], ["Zr", 0.4259, 0.0856, 0.7475], ["Zr", 0.3107, 0.3805, 0.7514], ["O", 0.6848, 0.5562, 0.9043], ["O", 0.3747, 0.6864, 0.6682], ["O", 0.4696, 0.5178, 0.7219], ["O", 0.5147, 0.0421, 0.9601], ["Zr", 0.8036, 0.3115, 0.7607], ["O", 0.8434, 0.6688, 0.665], ["O", 0.6659, 0.315, 0.904], ["O", 0.0661, 0.9656, 0.9036], ["O", 0.642, 0.1625, 0.7904], ["O", 0.4304, 0.3241, 0.9126], ["O", 0.1914, 0.506, 0.9224], ["O", 0.7032, 0.836, 0.6687], ["O", 0.7631, 0.9606, 0.7701], ["Zr", 0.5011, 0.8932, 0.9322], ["O", 0.8095, 0.7787, 0.8557], ["O", 0.9003, 0.0548, 0.8777], ["O", 0.2438, 0.6983, 0.7263], ["O", 0.9221, 0.2409, 0.7802], ["O", 0.132, 0.282, 0.6668], ["Zr", 0.1919, 0.9754, 0.8152], ["O", 0.4788, 0.4308, 0.779], ["Zr", 0.1141, 0.4126, 0.798], ["Zr", 0.8432, 0.833, 0.8095], ["Zr", 0.9838, 0.639, 0.8], ["O", 0.8576, 0.1565, 0.9574], ["O", 0.9489, 0.6969, 0.7164], ["Zr", 0.539, 0.6939, 0.6945], ["O", 0.7939, 0.6309, 0.959], ["O", 0.1615, 0.2634, 0.7815], ["O", 0.9907, 0.4692, 0.667], ["O", 0.664, 0.3415, 0.9599], ["O", 0.2883, 0.3779, 0.8805], ["O", 0.8991, 0.393, 0.7198], ["O", 0.6391, 0.6885, 0.7931], ["Ga", 0.4853, 0.5597, 0.8138], ["Zr", 0.9685, 0.0991, 0.7595], ["O", 0.4758, 0.4954, 0.9618], ["Zr", 0.9785, 0.455, 0.8629], ["Zr", 0.549, 0.2905, 0.8088], ["O", 0.5073, 0.0015, 0.6679], ["O", 0.0708, 0.224, 0.9148], ["O", 0.7164, 0.735, 0.7227]]}, "definitions": "The barrier for holes is the channel's valence edge less the insulator's, and that for electrons is the insulator's conduction edge less the channel's. By our own rule, the glass's valence edge passes over one filled level for every 20 anions, which in oxides usually puts it 0.2 to 0.7 eV under the highest, and with nitrogen can put it further. Its conduction edge passes over up to as many empty levels that are spread over fewer than ten atoms.", "run_times": ["r²SCAN and HSE06 on the channel's crystal (4 atoms): 11 s on 16 vCPUs (Intel Xeon).", "melt, quench and vibrations of the glass with PET-MAD, 6 runs (103 atoms): 2,707 to 3,228 s each on 4 vCPUs (AMD EPYC).", "r²SCAN relaxation of the glass in the DFT code, 6 runs (103 atoms): 132 to 308 s each on 16 vCPUs (AMD EPYC).", "levels of the glass in the DFT code, once with HSE06 and twice with dielectric-dependent PBE0, 6 runs (103 atoms): 269 to 403 s each on 16 vCPUs (AMD EPYC, Intel Xeon).", "melt and quench of the insulator on the channel with PET-MAD, 10 runs (286 atoms): 1,227 to 2,098 s each on 16 vCPUs (AMD EPYC).", "r²SCAN relaxation of the stack in the DFT code, 10 runs (376 atoms): 314 to 930 s each on 16 vCPUs (Intel Xeon)."]}